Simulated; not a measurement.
{"series": "Ti in place of Cu at the interfaces of CuAl2 (θ phase)", "what_changes": "the other material or the faces that meet", "about": "These values are gathered from the members' own records, and the series may have further members that aren't given here. A pair of members is compared in the methods that have both. The methods disagree on it if two put it in opposite orders, each by more than any stated margin, and it's otherwise too close to tell if one is within that margin. Signs are counted likewise. A percentage is null where the mean size is within the margin. Agreement between methods doesn't show that they're right.", "quantities": [{"quantity": "segregation energy, in eV: the guest's lowest form at the interface less its lowest in the bulk, so negative where it's bound", "methods_and_checks": [{"for": ["coincidence interface of Al-terminated θ-CuAl2(001) with two sheets of graphene"], "about": "r²SCAN+rVV10 relaxations, from a learned potential's search, with the other methods as single points on those structures, scaled to their own lattices. They're at 0 K, with one guest in a small periodic cell. A guest is kept to its named sort of site, in the bulk too, though it may prefer another. In our tests on 6 cases at interfaces, twice the area moved the lowest segregation energy by 0.04 eV on average (8% of the mean size, and at most 0.11 eV), and the change in the work of separation by 0.07 eV on average (8% of the mean size, and at most 0.18 eV). Harder searches on other potentials found a form over 0.05 eV lower, in the bulk or at the interface, in none of 20 random cases, and on the faces in 4 of 20. None of those tests had a compound wire or SiO2. Too few measurements could be compared to pass or fail our segregation energies at interfaces. Against the only one, a loosely measured enthalpy at Al's interface with Al₂O₃, r²SCAN bound the guest too weakly, by 57% of the measured size."}, {"for": ["coincidence interface of Al-terminated θ-CuAl2(001) with TiN(001)", "coincidence interface of Al-terminated θ-CuAl2(001) with Ti(0001)", "coincidence interface of Al-terminated θ-CuAl2(001) with O-terminated α-quartz SiO2(0001)"], "about": "r²SCAN relaxations, from a learned potential's search, with the other methods as single points on those structures, scaled to their own lattices. They're at 0 K, with one guest in a small periodic cell. A guest is kept to its named sort of site, in the bulk too, though it may prefer another. In our tests on 6 cases at interfaces, twice the area moved the lowest segregation energy by 0.04 eV on average (8% of the mean size, and at most 0.11 eV), and the change in the work of separation by 0.07 eV on average (8% of the mean size, and at most 0.18 eV). Harder searches on other potentials found a form over 0.05 eV lower, in the bulk or at the interface, in none of 20 random cases, and on the faces in 4 of 20. None of those tests had a compound wire or SiO2. Too few measurements could be compared to pass or fail our segregation energies at interfaces. Against the only one, a loosely measured enthalpy at Al's interface with Al₂O₃, r²SCAN bound the guest too weakly, by 57% of the measured size."}], "members": [{"member": "coincidence interface of Al-terminated θ-CuAl2(001) with two sheets of graphene", "note": "A form that counts at the interface moves three or more of the host's atoms by over 0.6 Å in this narrow cell, so its energy may depend on the coverage. In RPBE+D4, at the interface, the program questioned a state or an energy (dispersion_reference_change).", "r²SCAN+rVV10": -0.32, "rev-vdW-DF2": -0.07, "RPBE+D4": -0.65}, {"member": "coincidence interface of Al-terminated θ-CuAl2(001) with TiN(001)", "r²SCAN": -0.44, "PBEsol": -0.34, "RPBE": -0.4}, {"member": "coincidence interface of Al-terminated θ-CuAl2(001) with Ti(0001)", "note": "In r²SCAN, at the interface, the cell without the guest is magnetic, which may be an artefact.", "r²SCAN": -1.32, "PBEsol": -1.04, "RPBE": -1.05}, {"member": "coincidence interface of Al-terminated θ-CuAl2(001) with O-terminated α-quartz SiO2(0001)", "r²SCAN": -1.06, "PBEsol": -0.83, "RPBE": -0.77}], "agreement": {"margin": 0.05, "all methods": {"on_each_member's_sign": {"agree": 4, "disagree": 0}, "on_each_pair's_order": {"agree": 3, "disagree": 0}}, "PBEsol against r²SCAN": {"on_each_member's_sign": {"agree": 3, "disagree": 0}, "on_each_pair's_order": {"agree": 3, "disagree": 0}, "mean_difference": 0.203, "mean_absolute_difference_as_percent_of_the_mean_size": 21.6, "mean_absolute_difference_in_changes_between_members_as_percent_of_their_mean_size": 20.5}, "RPBE against r²SCAN": {"on_each_member's_sign": {"agree": 3, "disagree": 0}, "on_each_pair's_order": {"agree": 3, "disagree": 0}, "mean_difference": 0.2, "mean_absolute_difference_as_percent_of_the_mean_size": 21.3, "mean_absolute_difference_in_changes_between_members_as_percent_of_their_mean_size": 28.4}}}, {"quantity": "change in the ideal work of separation, in eV for each guest, when the interface is parted into two free faces, with the guest on the face of the wire", "methods_and_checks": [{"for": ["coincidence interface of Al-terminated θ-CuAl2(001) with two sheets of graphene"], "about": "r²SCAN+rVV10 relaxations, from a learned potential's search, with the other methods as single points on those structures, scaled to their own lattices. They're at 0 K, with one guest in a small periodic cell. A guest is kept to its named sort of site, in the bulk too, though it may prefer another. In our tests on 6 cases at interfaces, twice the area moved the lowest segregation energy by 0.04 eV on average (8% of the mean size, and at most 0.11 eV), and the change in the work of separation by 0.07 eV on average (8% of the mean size, and at most 0.18 eV). Harder searches on other potentials found a form over 0.05 eV lower, in the bulk or at the interface, in none of 20 random cases, and on the faces in 4 of 20. None of those tests had a compound wire or SiO2. This sort missed its lab check, of the sign of a guest's effect on adhesion. With the guest in the lowest form that counted on either face, r²SCAN (in some cases r²SCAN+rVV10) had the right sign in 12 of 13 cases where it lowers a measured adhesion, and in 6 of 11 where it raises one (3 of 11 before we found values on oxides' faces unsound, and stopped counting them). With the guest kept on the wire's face those were 9 of 13 and 9 of 11. Most of the measurements are loose, and a bare face can be far more reactive than a real one."}, {"for": ["coincidence interface of Al-terminated θ-CuAl2(001) with TiN(001)", "coincidence interface of Al-terminated θ-CuAl2(001) with Ti(0001)", "coincidence interface of Al-terminated θ-CuAl2(001) with O-terminated α-quartz SiO2(0001)"], "about": "r²SCAN relaxations, from a learned potential's search, with the other methods as single points on those structures, scaled to their own lattices. They're at 0 K, with one guest in a small periodic cell. A guest is kept to its named sort of site, in the bulk too, though it may prefer another. In our tests on 6 cases at interfaces, twice the area moved the lowest segregation energy by 0.04 eV on average (8% of the mean size, and at most 0.11 eV), and the change in the work of separation by 0.07 eV on average (8% of the mean size, and at most 0.18 eV). Harder searches on other potentials found a form over 0.05 eV lower, in the bulk or at the interface, in none of 20 random cases, and on the faces in 4 of 20. None of those tests had a compound wire or SiO2. This sort missed its lab check, of the sign of a guest's effect on adhesion. With the guest in the lowest form that counted on either face, r²SCAN (in some cases r²SCAN+rVV10) had the right sign in 12 of 13 cases where it lowers a measured adhesion, and in 6 of 11 where it raises one (3 of 11 before we found values on oxides' faces unsound, and stopped counting them). With the guest kept on the wire's face those were 9 of 13 and 9 of 11. Most of the measurements are loose, and a bare face can be far more reactive than a real one."}], "members": [{"member": "coincidence interface of Al-terminated θ-CuAl2(001) with two sheets of graphene", "note": "A form that counts at the interface moves three or more of the host's atoms by over 0.6 Å in this narrow cell, so its energy may depend on the coverage. In RPBE+D4, at the interface, the program questioned a state or an energy (dispersion_reference_change). A form that counts on the faces moves three or more of the host's atoms by over 0.6 Å in this narrow cell, so its energy may depend on the coverage. In RPBE+D4, on the faces, the program questioned a state or an energy (dispersion_reference_change).", "r²SCAN+rVV10": -0.13, "rev-vdW-DF2": -0.1, "RPBE+D4": -0.05}, {"member": "coincidence interface of Al-terminated θ-CuAl2(001) with TiN(001)", "note": "A form that counts on the faces moves three or more of the host's atoms by over 0.6 Å in this narrow cell, so its energy may depend on the coverage. ", "r²SCAN": 0.07, "PBEsol": 0.21, "RPBE": 0.15}, {"member": "coincidence interface of Al-terminated θ-CuAl2(001) with Ti(0001)", "note": "In r²SCAN, at the interface, the cell without the guest is magnetic, which may be an artefact. A form that counts on the faces moves three or more of the host's atoms by over 0.6 Å in this narrow cell, so its energy may depend on the coverage. In r²SCAN, PBEsol and RPBE, on the faces, the cell without the guest is magnetic, and the guest can change its moments. The clean CuAl2 parts more easily within itself, so this isn't where the joint would break, and its own atoms may also gain by staying on the other face. So its faces are metastable, and the value of a guest that disturbs them is unsure by up to about 0.3 eV.", "r²SCAN": 0.92, "PBEsol": 0.91, "RPBE": 0.8}, {"member": "coincidence interface of Al-terminated θ-CuAl2(001) with O-terminated α-quartz SiO2(0001)", "note": "A form that counts on the faces moves three or more of the host's atoms by over 0.6 Å in this narrow cell, so its energy may depend on the coverage. In r²SCAN, PBEsol and RPBE, on the faces, the cell without the guest is magnetic, and the guest can change its moments. The clean CuAl2 parts more easily within itself, so this isn't where the joint would break, and its own atoms may also gain by staying on the other face. So its faces are metastable, and the value of a guest that disturbs them is unsure by up to about 2.6 eV. The bare oxygen-rich face is far more reactive than a real one, and the lowest way of pairing its oxygens wasn't searched for.", "r²SCAN": 0.47, "PBEsol": 0.5, "RPBE": 0.35}], "agreement": {"margin": 0.05, "all methods": {"on_each_member's_sign": {"agree": 3, "disagree": 0, "too_close_to_tell": 1}, "on_each_pair's_order": {"agree": 3, "disagree": 0}}, "PBEsol against r²SCAN": {"on_each_member's_sign": {"agree": 3, "disagree": 0}, "on_each_pair's_order": {"agree": 3, "disagree": 0}, "mean_difference": 0.0533, "mean_absolute_difference_as_percent_of_the_mean_size": 12.3, "mean_absolute_difference_in_changes_between_members_as_percent_of_their_mean_size": 17.6}, "RPBE against r²SCAN": {"on_each_member's_sign": {"agree": 3, "disagree": 0}, "on_each_pair's_order": {"agree": 3, "disagree": 0}, "mean_difference": -0.0533, "mean_absolute_difference_as_percent_of_the_mean_size": 21.9, "mean_absolute_difference_in_changes_between_members_as_percent_of_their_mean_size": 23.5}}}, {"quantity": "change in the ideal work of separation, in eV for each guest, when the interface is parted into two free faces, with the guest on the face of the other material", "methods_and_checks": ["r²SCAN relaxations, from a learned potential's search, with the other methods as single points on those structures, scaled to their own lattices. They're at 0 K, with one guest in a small periodic cell. A guest is kept to its named sort of site, in the bulk too, though it may prefer another. In our tests on 6 cases at interfaces, twice the area moved the lowest segregation energy by 0.04 eV on average (8% of the mean size, and at most 0.11 eV), and the change in the work of separation by 0.07 eV on average (8% of the mean size, and at most 0.18 eV). Harder searches on other potentials found a form over 0.05 eV lower, in the bulk or at the interface, in none of 20 random cases, and on the faces in 4 of 20. None of those tests had a compound wire or SiO2. This sort missed its lab check, of the sign of a guest's effect on adhesion. With the guest in the lowest form that counted on either face, r²SCAN (in some cases r²SCAN+rVV10) had the right sign in 12 of 13 cases where it lowers a measured adhesion, and in 6 of 11 where it raises one (3 of 11 before we found values on oxides' faces unsound, and stopped counting them). With the guest kept on the wire's face those were 9 of 13 and 9 of 11. Most of the measurements are loose, and a bare face can be far more reactive than a real one."], "members": [{"member": "coincidence interface of Al-terminated θ-CuAl2(001) with TiN(001)", "note": "A form that counts on the faces moves three or more of the host's atoms by over 0.6 Å in this narrow cell, so its energy may depend on the coverage. ", "r²SCAN": 2.59, "PBEsol": 2.82, "RPBE": 2.64}, {"member": "coincidence interface of Al-terminated θ-CuAl2(001) with Ti(0001)", "note": "In r²SCAN, at the interface, the cell without the guest is magnetic, which may be an artefact. A form that counts on the faces moves three or more of the host's atoms by over 0.6 Å in this narrow cell, so its energy may depend on the coverage. In r²SCAN, PBEsol and RPBE, on the faces, the cell without the guest is magnetic, and the guest can change its moments. The clean CuAl2 parts more easily within itself, so this isn't where the joint would break, and its own atoms may also gain by staying on the other face. So its faces are metastable, and the value of a guest that disturbs them is unsure by up to about 0.3 eV.", "r²SCAN": 1.44, "PBEsol": 1.71, "RPBE": 1.44}], "agreement": {"margin": 0.05, "all methods": {"on_each_member's_sign": {"agree": 2, "disagree": 0}, "on_each_pair's_order": {"agree": 1, "disagree": 0}}, "PBEsol against r²SCAN": {"on_each_member's_sign": {"agree": 2, "disagree": 0}, "on_each_pair's_order": {"agree": 1, "disagree": 0}, "mean_difference": 0.25, "mean_absolute_difference_as_percent_of_the_mean_size": 12.4, "mean_absolute_difference_in_changes_between_members_as_percent_of_their_mean_size": 3.5}, "RPBE against r²SCAN": {"on_each_member's_sign": {"agree": 2, "disagree": 0}, "on_each_pair's_order": {"agree": 1, "disagree": 0}, "mean_difference": 0.025, "mean_absolute_difference_as_percent_of_the_mean_size": 1.2, "mean_absolute_difference_in_changes_between_members_as_percent_of_their_mean_size": 4.3}}}]}